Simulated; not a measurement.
{"material": "amorphous Hf₇₁Zr₂₂Al₇ oxide", "family": "amorphous high-κ oxides", "design": {"base": "Hf", "second": "Al", "second_percent": 7, "third": "Zr", "third_percent": 22, "fourth": null, "fourth_percent": 0, "nitrogen": 0}, "nominal_atomic_percent": {"Al": 2.36, "Hf": 23.95, "O": 66.27, "Zr": 7.42}, "method": "The learned potential PET-MAD-S 1.6 cooled 6 melts of about 100 atoms (starting temperature 4100 to 4400 K) at 90 to 98 K/ps, with its pressure corrected to DFT's, to 45% of their starting temperature, and then to 300 K in a few ps. r²SCAN+rVV10 then relaxed each glass's atoms and volume at 0 K. Springs kept the hot anions from pairing. So fast a quench leaves more disorder than a real glass has, and the composition may really crystallise or unmix. VASP then calculated the cells in r²SCAN+rVV10 at one k-point, without spin. A cell counts as relaxed if no force is over 0.15 eV/Å. A learned potential proposes how the ions follow a strain or a field, and directions in which it slides are pinned. That can leave one cell's modulus a fifth too high. The moduli are Voigt's averages, an upper bound. Neighbours are counted within 1.32 times the cation's usual distance to its three nearest anions, and their means are over the cations. The mean bond length averages each kind of bond's median. The formation energy is from the elements' crystals and molecules, whose runs had their own cutoff and k-meshes, with no correction. The electrons' responses are plain r²SCAN's. The spectrum is of independent electrons on a finer mesh, with the empty bands raised by HSE06's shift. Tauc's line is fitted where α is 30,000 to 200,000 per cm, and no gap is given where it ends well below the cells' lowest transitions. The index is at 633 nm, from ε∞ in a finite field, with that spectrum's dispersion.", "check_against_measurements": {"summary": "Against measurements on dense films and bulk glasses of oxides and oxynitrides, this method's mean error, and its root-mean-square error in a change, were: density 1% low and 5% (45 cases); Young's modulus 18% low and 21% (29 cases); index 1% high and 3% (34 cases); dielectric constant κ 3% low and 37% (76 cases); Tauc gap 13% low and 23% (31 cases, and 1 with no value). Over amorphous materials of all sorts, they were 1% high and 2% for 50 bond lengths, and 1% high and 13% for 53 coordination numbers. No formation energy or thermal conductivity was compared.", "properties": {"density": {"bar": "met", "least_change_taken_as_resolved": "12%"}, "Young's modulus": {"bar": "missed, with an error in a change of 21% (23% among films), against a bar of 11% and 64% for predicting no change", "least_change_taken_as_resolved": "26%"}, "refractive index": {"bar": "missed, with an error in a change of 4.1% among films, against a bar of 3.5% and 19% for predicting no change", "least_change_taken_as_resolved": "7%"}, "dielectric constant κ": {"bar": "missed, with an error in a change of 37% (45% among films), against a bar of 15% and 90% for predicting no change", "least_change_taken_as_resolved": "57%"}, "Tauc gap": {"bar": "missed, with an error in a change of 23%, against a bar of 9% and 39% for predicting no change", "least_change_taken_as_resolved": "26%"}, "mean bond length": {"bar": "missed, with an error in a change of 2.7% among films, against a bar of 2% and 22% for predicting no change", "least_change_taken_as_resolved": "4%"}, "mean coordination number": {"bar": "missed, with an error in a change of 13% (15% among films), against a bar of 10% and 69% for predicting no change", "least_change_taken_as_resolved": "17%"}}}, "density_g_per_cm3": {"mean": 8.295, "standard_error": 0.104, "cells": 6}, "youngs_modulus_gpa": {"mean": 145.036, "standard_error": 7.729, "cells": 6}, "refractive_index": {"mean": 2.106, "standard_error": 0.014, "cells": 4}, "static_dielectric_constant": {"mean": 20.214, "standard_error": 1.261, "cells": 4}, "tauc_gap_ev": {"mean": 5.353, "standard_error": 0.034, "cells": 4}, "mean_coordination": {"mean": 6.355, "standard_error": 0.062, "cells": 6}, "mean_bond_length_angstrom": {"mean": 2.1, "standard_error": 0.006, "cells": 6}, "formation_energy_ev_per_atom": {"mean": -3.678, "standard_error": 0.009, "cells": 6}, "reuss_lower_bound_on_youngs_modulus_gpa": 114.376, "neighbours": {"Al": {"O": {"number": 4.857, "median_distance_angstrom": 1.826}}, "Hf": {"O": {"number": 6.458, "median_distance_angstrom": 2.107}}, "O": {"Al": {"number": 0.17, "median_distance_angstrom": 1.826}, "Hf": {"number": 2.331, "median_distance_angstrom": 2.107}, "Zr": {"number": 0.732, "median_distance_angstrom": 2.139}}, "Zr": {"O": {"number": 6.489, "median_distance_angstrom": 2.139}}}, "spectrum": {"note": "Near and below the gap it includes the defect states that so fast a quench leaves.", "photon_energy_ev": [4.4, 4.9, 5.4, 5.9, 6.4, 6.9, 7.4, 7.9, 8.4], "epsilon_2": [0.0, 0.0, 0.057, 0.425, 1.372, 2.79, 4.29, 5.187, 5.531]}, "notes_on_the_results": {"remarks": ["HSE06's highest filled and lowest empty levels at Γ, which may be a defect's, lie 4.96, 5.29, 5.21, 5.11 eV apart in the cells. It puts the six levels on each side of the gap 1.13 eV further apart, on average, than r²SCAN does.", "Tauc's line is fitted to the cells' mean r²SCAN spectrum of independent electrons, raised by that much, where α is 30,000 to 200,000 cm⁻¹. α first reaches 10,000 cm⁻¹ at 5.55 eV and 100,000 cm⁻¹ at 6.20 eV.", "The cells' own indices are 2.117, 2.136, 2.102, 2.069, and those cells' mean density is 8.344 g/cm³."]}, "run_times": ["melt and quench on the learned potential PET-MAD-S 1.6 (with VASP's single points, to correct its pressure), 6 runs (98 to 103 atoms): 4,079 to 8,638 s each on 4 vCPUs (AMD EPYC, Intel Xeon).", "r²SCAN+rVV10 relaxation in VASP, 6 runs (98 to 103 atoms): 354 to 826 s each on 16 vCPUs (AMD EPYC).", "r²SCAN response to a field in VASP, 4 runs (98 to 103 atoms): 934 to 2,095 s each on 16 vCPUs (AMD EPYC, Intel Xeon).", "r²SCAN+rVV10 force constants in VASP, 4 runs (98 to 103 atoms): 515 to 872 s each on 16 vCPUs (AMD EPYC).", "r²SCAN+rVV10 elastic constants in VASP, 6 runs (98 to 103 atoms): 835 to 2,017 s each on 16 vCPUs (AMD EPYC, Intel Xeon).", "HSE06 levels in VASP, 4 runs (98 to 103 atoms): 267 to 418 s each on 16 vCPUs (AMD EPYC).", "r²SCAN optical spectrum in VASP, 4 runs (98 to 103 atoms): 553 to 922 s each on 16 vCPUs (AMD EPYC, Intel Xeon)."]}